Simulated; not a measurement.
{"fragment": "Si2H6", "formula": "Si2H6", "covered_by": "O*, 16 in the cell, or 12.9 a nm²", "face": "tetragonal WSi₂(112)", "about": "Part of a network of reactions for the thermal atomic layer deposition of WSi2 on itself. The slab was cut from the crystal at rev-vdW-DF2's lattice (a = 3.226, c = 7.858 Å), and is 8.4 Å thick, with its lowest 57% of atoms held and Si outermost. In rev-vdW-DF2 it had the lowest surface energy of 19 endings of 9 low-index faces that aren't polar, each in its smallest cell, at chemical potentials midway between those of the film's equilibria with its two neighbouring solids. In rev-vdW-DF2's tests of this slab with Cl, CO and an adatom, a finer k-mesh than the energies' moved an energy of adsorption by up to 0.005 eV (0.3%), a wider cell (where the site was the same) by 0.04 eV (2.4%), and more held layers by 0.09 eV (5.5%), where the percentages are of those energies' mean size. Its outer atoms shift off their symmetric places, in patterns that lie within 0.02 eV a cell of one another. The film is taken to be this form of the crystal, though it may grow in another, or be amorphous.", "method": "Plane-wave PAW DFT in our DFT code. rev-vdW-DF2 made the structures and vibrations, from starts that learned potentials proposed, and r²SCAN+rVV10, optB88-vdW and RPBE are single points on those structures. optB88-vdW is close kin to rev-vdW-DF2, so their agreement shows little. RPBE has no dispersion, so it binds large fragments too weakly, to the slab and to each other. A star marks what is adsorbed. Energies are electronic, with no zero-point energy unless they say so. PET-MAD ran with D3 dispersion. The slab is W24Si60, with its lowest 48 atoms held, in a cell of 1.24 nm² by 27.5 Å, with a dipole correction. Its k-mesh is 2×2 shifted for structures and 3×3 for energies, which are extrapolated from a Gaussian smearing of 0.2 eV. Each energy had a search for lower electronic states. rev-vdW-DF2's also tested for a magnet, and the other methods have spin only where it found one. In a bond or a structure the slab's atoms are marked (s) and the layer's (l), and z is from the slab's highest atom under the layer alone. Atoms count as bonded within 1.22 times the sum of their covalent radii plus 0.1 Å, and hollows of different stacking aren't told apart. Wavenumbers are with the slab held still, so by the reduced mass the stretch of a bond to one of its atoms is too low, by up to about half where that atom is much the lighter. The layer is held still too, so the stretch of a heavy atom's bond to one of its light atoms can be several times too low. The layer's copies are spectators, and whatever the equation names is added to them. Every structure has that same count, which stay whole on the slab but are arranged anew, and its energy is taken against the layer alone, as its own search arranged it, which needn't be the lowest way. What is added can squeeze the spectators into the rest of a small cell, which can cost more than on a wide face at this coverage. Only a metal atom that is added, bare or in a complex, may bond to spectators, and not if one of its ligands is their like. Any other bond to one counts as another species, and so as another step. Whether such a layer would form, or last at a process's temperature, isn't tested here.", "the_layer_alone_in_rev-vdW-DF2": {"copies_by_their_bonds": {"O to 2 Si": 12, "O to 2 Si and 1 W": 3, "O to 1 Si and 1 W": 1}, "copies_under_a_slab_atom": 3, "it_rebuilds_the_face": "It moves atoms of the slab by up to about 1.7 Å."}, "known_errors": ["Against 9 binding energies of H, O and small molecules on Ru, Rh and Ir, derived from measurements, the mean absolute error was 0.33 eV (29% of the mean size) in rev-vdW-DF2, 0.49 (43%) in r²SCAN+rVV10, 0.33 (29%) in optB88-vdW and 0.29 (25%) in RPBE. In rev-vdW-DF2, all of them were too strong. RPBE's error is mostly that of NH₃ and two alkanes, which it binds too weakly or not at all. In rev-vdW-DF2, 7 differences between them of over 0.2 eV (0.61 on average) were 25% off, and 100% had the right sign. So rev-vdW-DF2 missed our pass mark (0.2 eV and 25%, with differences under 50% off and 85% right in sign). Trends between faces are barely tested. No measured case had a halogen, a precursor or a large ligand, or was on Mo or a compound.", "That check is of clean faces. Among spectators only two values were checked, water's binding among O on Ru and CO's barrier to burning among O on Rh (with 0.44 of a layer, against the measured 0.5), and the mean absolute error was 0.18 eV (20% of the mean size) in rev-vdW-DF2, 0.33 (37%) in r²SCAN+rVV10, 0.18 (21%) in optB88-vdW and 0.27 (30%) in RPBE. These are too few for a pass.", "A lower arrangement may exist. A fragment that is no step's reactant has seldom had such a start.", "Of 161 random states and tops on covered faces, a search twice as long from another seed found one lower by over 0.1 eV for 29 (18%), by 1.12 eV at most, and only a higher one for 25. It found one for 1 of the 2 that had none.", "In 14 random cases with no spin in the narrower cells, VASP's r²SCAN+rVV10 gave the saddles' heights over their two ends within 0.008 eV of this program's on average (1.0% of their mean size), and 0.04 eV at worst."], "search": "The learned potential PET-MAD relaxed 112 starts, and then 64 changes to the lowest. The starts brought the free molecule down onto the layer or into a hole in it, or took its poses from the clean face, so a lower form may lie behind a barrier. Some were set aside, as it bonded to a spectator (10 starts); one of the slab's atoms left its site (1 start). Another learned potential relaxed the lowest again. DFT relaxed 5 of the proposed structures.", "reaction": "Si2H6(g) → Si2H6*", "its_energy_eV": {"covered": {"rev-vdW-DF2": -0.61, "r²SCAN+rVV10": -0.66, "optB88-vdW": -0.74, "RPBE": 0.26, "range": "1.00 eV, 176% of their mean size (0.13 eV without RPBE)", "signs": "differ, but only by RPBE's"}, "clean": {"rev-vdW-DF2": -0.39, "r²SCAN+rVV10": -0.38, "optB88-vdW": -0.46, "RPBE": 0.2}}, "rise_from_the_clean_face_eV": {"rev-vdW-DF2": -0.22, "r²SCAN+rVV10": -0.28, "optB88-vdW": -0.28, "RPBE": 0.05, "range": "0.33 eV, 159% of their mean size (0.06 eV without RPBE)", "signs": "differ, but only by RPBE's"}, "in_rev-vdW-DF2": {"bonded": "H to 1 Si", "bonded_on_the_clean_face": "no bond to the slab", "bonds_to_the_slab_Å": {"H4–Si(s)": [1.89]}, "own_bonds_Å": {"Si1–H2": 1.49, "Si1–H3": 1.49, "Si1–H4": 1.55, "Si1–Si5": 2.35, "Si5–H6": 1.5, "Si5–H7": 1.49, "Si5–H8": 1.49}, "bader_charge_e": 0.09, "bader_charges_e": {"Si1": 1.77, "H2": -0.63, "H3": -0.62, "H4": -0.65, "Si5": 2.1, "H6": -0.63, "H7": -0.63, "H8": -0.63}, "work_function_eV": {"the_layer_alone": 5.9, "with_it": 5.23}, "wavenumbers_cm-1": "44 47 85 95 152 236 325 405 414 488 603 611 829 874 896 897 921 1003 1821 2093 2151 2167 2176 2184", "to_the_nearest_spectators_Å": ["H6–O(l) 2.92", "Si1–O(l) 3.12", "H2–O(l) 3.18"], "structure_Å": "Si1 0.00 0.00 2.52; H2 -1.41 0.25 2.09; H3 0.04 -1.03 3.60; H4 0.62 -0.74 1.31; Si5 1.26 1.93 2.99; H6 1.60 2.66 1.73; H7 2.53 1.53 3.66; H8 0.46 2.82 3.88; Si(s) 1.51 -0.20 -0.26; O(l) 3.95 4.03 0.67; O(l) 0.46 1.13 -0.35; O(l) -4.23 -0.26 0.71"}, "notes": ["Si2H6* is bound differently on the clean face (no bond to the slab), so the two faces' values are of unlike states."], "notes_on_the_results": {"doubts": ["Si2H6*, with the layer, moves an atom of the slab by about 1.69 Å, so it doesn't simply lie on the face as that was cut."]}, "run_times": ["a search for a fragment's layers with the learned potential PET-MAD (113 atoms): 4,256 s on 16 vCPUs (AMD EPYC).", "anneals by molecular dynamics, and relaxations with a learned potential, and not DFT (100 atoms): 118 s on one shared H100.", "relaxations with a learned potential, and not DFT, 2 runs (100 to 108 atoms): 1 to 2 s each on one shared H100.", "rev-vdW-DF2 relaxation of a slab in our DFT code, 7 runs (100 to 108 atoms): 112 to 421 s each on 16 vCPUs (AMD EPYC, Intel Xeon).", "rev-vdW-DF2 single point on a slab in our DFT code, with a search for lower electronic states, 4 runs (100 to 108 atoms): 39 to 299 s each on 16 vCPUs (AMD EPYC, Intel Xeon).", "a search for a fragment's poses with the learned potential PET-MAD (92 atoms): 310 s on 16 vCPUs (AMD EPYC).", "a search for a fragment's poses among spectators with the learned potential PET-MAD (108 atoms): 860 s on 16 vCPUs (Intel Xeon).", "r²SCAN+rVV10 single point on a slab in our DFT code, with a search for lower electronic states, 2 runs (100 to 108 atoms): 123 to 160 s each on 16 vCPUs (AMD EPYC).", "optB88-vdW single point on a slab in our DFT code, with a search for lower electronic states, 2 runs (100 to 108 atoms): 50 to 77 s each on 16 vCPUs (AMD EPYC, Intel Xeon).", "RPBE single point on a slab in our DFT code, with a search for lower electronic states, 2 runs (100 to 108 atoms): 32 to 95 s each on 16 vCPUs (AMD EPYC, Intel Xeon).", "rev-vdW-DF2 force constants of an adsorbate by finite differences in our DFT code, 2 runs (108 atoms): 282 to 627 s each on 16 vCPUs (AMD EPYC, Intel Xeon)."]}